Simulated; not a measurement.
{"step": "SiHCl3* → SiCl3* + H*", "covered_by": "PF3*, 6 in the cell, or 3.8 a nm²", "face": "MnP-type RhSi(011)", "about": "Part of a network of reactions for the thermal atomic layer deposition of RhSi on itself. The slab was cut from the crystal at rev-vdW-DF2's lattice (a = 5.570, b = 3.107, c = 6.393 Å), and is 7.0 Å thick, with its lowest 50% of atoms held and Si outermost. In rev-vdW-DF2 it had the lowest surface energy of 38 endings of 9 low-index faces that aren't polar, each in its smallest cell, at chemical potentials midway between those of the film's equilibria with its two neighbouring solids. In rev-vdW-DF2's tests of this slab with Cl, CO and an adatom, a finer k-mesh than the energies' moved an energy of adsorption by up to 0.02 eV (1.2%), and more held layers by 0.05 eV (3.8%), where the percentages are of those energies' mean size. The film is taken to be this form of the crystal, though it may grow in another, or be amorphous.", "method": "Plane-wave PAW DFT in our DFT code. rev-vdW-DF2 made the structures and vibrations, from starts that learned potentials proposed, and r²SCAN+rVV10, optB88-vdW and RPBE are single points on those structures. optB88-vdW is close kin to rev-vdW-DF2, so their agreement shows little. RPBE has no dispersion, so it binds large fragments too weakly, to the slab and to each other. A star marks what is adsorbed. Energies are electronic, with no zero-point energy unless they say so. PET-MAD ran with D3 dispersion. The slab is Rh48Si48, with its lowest 48 atoms held, in a cell of 1.58 nm² by 25 Å, with a dipole correction. Its k-mesh is 2×2 shifted for structures and 2×2 shifted for energies, which are extrapolated from a Gaussian smearing of 0.2 eV. Each energy had a search for lower electronic states. rev-vdW-DF2's also tested for a magnet, and the other methods have spin only where it found one. In a bond or a structure the slab's atoms are marked (s) and the layer's (l), and z is from the slab's highest atom under the layer alone. Atoms count as bonded within 1.22 times the sum of their covalent radii plus 0.1 Å, and hollows of different stacking aren't told apart. Wavenumbers are with the slab held still, so by the reduced mass the stretch of a bond to one of its atoms is too low, by up to about half where that atom is much the lighter. The layer is held still too, so the stretch of a heavy atom's bond to one of its light atoms can be several times too low. The layer's copies are spectators, and whatever the equation names is added to them. Every structure has that same count, which stay whole on the slab but are arranged anew, and its energy is taken against the layer alone, as its own search arranged it, which needn't be the lowest way. What is added can squeeze the spectators into the rest of a small cell, which can cost more than on a wide face at this coverage. Only a metal atom that is added, bare or in a complex, may bond to spectators, and not if one of its ligands is their like. Any other bond to one counts as another species, and so as another step. Whether such a layer would form, or last at a process's temperature, isn't tested here. Each reactant and product is at its lowest found, in a cell of its own with the whole layer. But SiHCl3* was sought by landing the free molecule, so a lower form may lie behind a barrier. A path may pass through such a form, and the values still count from the given one.", "the_layer_alone_in_rev-vdW-DF2": {"copies_by_their_bonds": {"P to 1 Rh": 6}}, "search": "The learned potential PET-MAD began 18 scans and 40 guesses with the bonds half made, tried tops in 64 further arrangements of the spectators, and refined the lowest. DFT tried 3 of its lowest paths, and a lower one may exist. Moves between sites, of the spectators too, are taken to be faster than the step.", "known_errors": ["Against 15 barriers of small molecules on Ru, Rh, Ir and NiAl, derived from measurements (three are those of functionals that match molecular beams, one of them RPBE), the mean absolute error was 0.41 eV (46% of the mean size) in rev-vdW-DF2, 0.50 (55%) in r²SCAN+rVV10, 0.35 (39%) in optB88-vdW and 0.16 (18%) in RPBE. On average rev-vdW-DF2 put the 7 from the gas 0.56 eV (77%) too low, the 5 splittings on the surface 0.29 eV (31%) too low and the 3 recombinations 0.28 eV (22%) too high. In rev-vdW-DF2, 29 differences between them of over 0.2 eV (0.87 on average) were 58% off, and 86% had the right sign. So rev-vdW-DF2 missed our pass mark (0.2 eV and 25%, with differences under 50% off and 85% right in sign). RPBE met it. Trends between faces are barely tested. No measured case had a halogen, a precursor or a large ligand, or was on Mo or a silicide.", "That check is of clean faces. Among spectators only two values were checked, water's binding among O on Ru and CO's barrier to burning among O on Rh (with 0.44 of a layer, against the measured 0.5), and the mean absolute error was 0.18 eV (20% of the mean size) in rev-vdW-DF2, 0.33 (37%) in r²SCAN+rVV10, 0.18 (21%) in optB88-vdW and 0.27 (30%) in RPBE. These are too few for a pass.", "A lower arrangement may exist. A fragment that is no step's reactant has seldom had such a start.", "Of 161 random states and tops on covered faces, a search twice as long from another seed found one lower by over 0.1 eV for 29 (18%), by 1.12 eV at most, and only a higher one for 25. It found one for 1 of the 2 that had none.", "In 14 random cases with no spin in the narrower cells, VASP's r²SCAN+rVV10 gave the saddles' heights over their two ends within 0.008 eV of this program's on average (1.0% of their mean size), and 0.04 eV at worst."], "outcome": "The top is a saddle that was converged on DFT's forces, with a negative curvature along its mode. DFT relaxations from its two sides gave the structures before and after it. Those could stop at 0.05 eV/Å, so either may be a shelf and no true minimum.", "top_above_the_reactants_eV": {"covered": {"rev-vdW-DF2": 0.33, "r²SCAN+rVV10": 0.22, "optB88-vdW": 0.4, "RPBE": 1.14, "range": "0.92 eV, 176% of their mean size (0.18 eV without RPBE)"}, "clean": {"rev-vdW-DF2": 0.04, "r²SCAN+rVV10": 0.04, "optB88-vdW": 0.08, "RPBE": 0.14}}, "top_above_the_free_molecule_eV": {"covered": {"rev-vdW-DF2": -0.06, "r²SCAN+rVV10": -0.25, "optB88-vdW": -0.17, "RPBE": 1.44, "range": "1.69 eV, 352% of their mean size (0.19 eV without RPBE)", "signs": "differ, but only by RPBE's"}, "clean": {"rev-vdW-DF2": -0.46, "r²SCAN+rVV10": -0.51, "optB88-vdW": -0.5, "RPBE": 0.37}}, "rise_of_the_top_from_the_clean_face_eV": {"rev-vdW-DF2": 0.39, "r²SCAN+rVV10": 0.26, "optB88-vdW": 0.33, "RPBE": 1.06, "range": "0.80 eV, 157% of their mean size (0.13 eV without RPBE)", "signs": "agree"}, "rates": {"about": "By transition-state theory, at kT/h over the highest in free energy of the top and the two sides, with no tunnelling, diffusion or count of equivalent paths. Where two fragments meet, a constant is per site, and is to be multiplied by both coverages. The adsorbate's atoms vibrate harmonically on a rigid slab, with imaginary modes and those under 50 cm⁻¹ raised to that, which understates the entropy of what is loosely bound. They leave out the layer's own vibrations and the entropy of its arrangements. The products apart have no energy here, so no rise to them is counted.", "°C": [200, 300, 400], "forward": {"rev-vdW-DF2_zero_point_change_to_the_top_eV": -0.04, "rev-vdW-DF2_prefactor_over_the_top_at_300_°C_per_s": "2.0e+11", "log10_rate_constant_per_s": {"rev-vdW-DF2": [8.2, 8.7, 9.1], "r²SCAN+rVV10": [9.4, 9.7, 10.0], "optB88-vdW": [7.4, 8.1, 8.6], "RPBE": [-0.4, 1.6, 3.1], "range": [9.8, 8.1, 6.9], "range_without_RPBE": [2.0, 1.6, 1.4]}}, "from_the_gas": {"about": "Of an ideal gas that is trapped at every collision, and then either leaves or takes this step, on 15 sites a nm². It assumes a free way to where the path begins, which may be a ready hole in the layer, so the real chance may be orders of magnitude lower.", "collisions_per_site_and_s_at_10_Pa": [6900.0, 6300.0, 5800.0], "log10_chance_per_collision_if_the_way_in_is_free": {"rev-vdW-DF2": [-4.3, -4.3, -4.2], "r²SCAN+rVV10": [-2.3, -2.7, -2.9], "optB88-vdW": [-3.2, -3.3, -3.4], "RPBE": [-20.3, -17.5, -15.5], "range": [18.0, 14.8, 12.6], "range_without_RPBE": [2.0, 1.6, 1.3]}}}, "in_rev-vdW-DF2": {"apart": {"SiHCl3*": "it lies clear of the slab"}, "along_the_path": {"before": {"eV_against_the_top_on_the_structures_mesh": -0.3, "parting_Si2–H3_Å": 1.48, "bonded": "it lies clear of the slab"}, "top": {"eV_against_the_top_on_the_structures_mesh": 0.0, "parting_Si2–H3_Å": 1.61, "bonded": "Si to 1 Rh; H to 1 Rh"}, "after": {"eV_against_the_top_on_the_structures_mesh": -0.39, "parting_Si2–H3_Å": 2.41, "bonded": "Si to 1 Rh; H to 2 Rh"}}, "at_the_top": {"bonds_to_the_slab_Å": {"Si2–Rh(s)": [2.81], "H3–Rh(s)": [1.76]}, "own_bonds_Å": {"Cl1–Si2": 2.06, "Si2–H3": 1.61, "Si2–Cl4": 2.06, "Si2–Cl5": 2.06}, "bader_charge_e": 0.0, "bader_charges_e": {"Cl1": -0.71, "Si2": 2.6, "H3": -0.5, "Cl4": -0.69, "Cl5": -0.7}, "work_function_eV": {"the_layer_alone": 5.35, "with_it": 5.32}, "wavenumbers_cm-1": "76i 57 78 94 103 110 173 192 216 411 442 535 545 1225 1451", "to_the_nearest_spectators_Å": ["Cl5–F(l) 2.93", "Cl4–F(l) 2.94", "Cl5–F(l) 3.08"], "structure_Å": "Cl1 0.00 0.00 3.04; Si2 1.76 0.97 2.57; H3 2.51 0.46 1.25; Cl4 3.16 0.35 3.94; Cl5 1.46 2.96 3.06; Rh(s) 1.86 1.20 -0.22; F(l) 4.37 2.98 2.68; F(l) 2.53 -2.27 2.77; F(l) -1.57 2.73 2.60"}}, "notes": ["SiHCl3* is bound differently on the clean face (H to 1 Rh), so the two faces' values are of unlike states.", "In RPBE the reactant lies above the free molecule at this structure, so barriers and rates from that state mean little there."], "run_times": ["a search for a fragment's layers with the learned potential PET-MAD (144 atoms): 4,945 s on 16 vCPUs (AMD EPYC).", "anneals by molecular dynamics, and relaxations with a learned potential, and not DFT (120 atoms): 71 s on one shared H100.", "relaxations with a learned potential, and not DFT (120 atoms): 2 s on one shared H100.", "rev-vdW-DF2 relaxation of a slab in our DFT code, 5 runs (120 atoms): 127 to 171 s each on 16 vCPUs (AMD EPYC).", "rev-vdW-DF2 single point on a slab in our DFT code, with a search for lower electronic states, 3 runs (120 to 125 atoms): 35 to 1,049 s each on 16 vCPUs (AMD EPYC, Intel Xeon).", "a search for a fragment's poses with the learned potential PET-MAD (101 atoms): 666 s on 16 vCPUs (AMD EPYC).", "a search for a step's saddles with the learned potential PET-MAD, 2 runs (101 to 125 atoms): 1,559 to 1,610 s each on 16 vCPUs (AMD EPYC, Intel Xeon).", "a search for a fragment's poses among spectators with the learned potential PET-MAD (125 atoms): 985 s on 16 vCPUs (Intel Xeon).", "rev-vdW-DF2 search for a saddle and its ends in our DFT code, with the learned potential PET-MAD choosing the steps (125 atoms): 1,484 s on 16 vCPUs (Intel Xeon).", "r²SCAN+rVV10 single point on a slab in our DFT code, with a search for lower electronic states, 2 runs (120 to 125 atoms): 250 to 331 s each on 16 vCPUs (AMD EPYC, Intel Xeon).", "optB88-vdW single point on a slab in our DFT code, with a search for lower electronic states, 2 runs (120 to 125 atoms): 55 to 144 s each on 16 vCPUs (AMD EPYC, Intel Xeon).", "RPBE single point on a slab in our DFT code, with a search for lower electronic states, 2 runs (120 to 125 atoms): 37 to 71 s each on 16 vCPUs (AMD EPYC, Intel Xeon).", "rev-vdW-DF2 force constants of an adsorbate by finite differences in our DFT code (125 atoms): 788 s on 16 vCPUs (AMD EPYC)."]}